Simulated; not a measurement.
{"formula": "SrHf7O15", "space_group": "P1", "property": "relaxed structure and formation energy", "method": {"name": "r²SCAN", "program": "dft", "known_error": "On oxides and halides in our tests, it missed measured formation enthalpies by 0.07 eV per atom and volumes by 1% on average. Its competing phases and elements may have used any of our builds. Put on one zero, their energies agreed within 0.13 meV per atom in nine of ten, but about one magnetic run in fifty ended in another state."}, "notes": ["A learned potential took the relaxation's first steps, and DFT finished it. No distortion of lower symmetry was looked for, except any that an order of spins or orbitals brings, so the crystal may be unstable against one.", "The values with spin–orbit coupling rest on a further run, with no atom moved. All the others leave it out.", "The hull is built from a list of measured and predicted phases of these elements, in the same method. Most of those were relaxed by a learned potential and then loosely by DFT, which in a few left the potential's cell as it was.", "In our tests the cohesive energies of 22 transition metals missed by 0.4 eV per atom on average, and a compound carries its elements' errors in proportion.", "A label such as Sr1 counts that element's sites, in the structure's order.", "The formation energy is relative to fcc Sr (ferromagnetic in r²SCAN, unlike the real metal; the moments lower that metal by about 8 meV per Sr atom), hcp Hf and O₂ molecules.", "Our list of phases has no other structure of this formula, so none was compared.", "The gap in r²SCAN is typically 20 to 30% too narrow, by our tests."], "values": {"formation_energy_eV_per_atom": -3.69, "energy_above_hull_meV_per_atom": 79, "cohesive_energy_eV_per_atom": 7.56, "band_gap_eV": 4.79, "gap_is_direct": true, "least_direct_gap_eV": 4.79, "density_g_per_cm3": 9.49, "volume_Å3_per_atom": 12.0, "magnetic_order": "none", "formation_energy_with_spin_orbit_eV_per_atom": -3.685, "band_gap_with_spin_orbit_eV": 4.78, "least_direct_gap_with_spin_orbit_eV": 4.78, "dimensions_of_bonding": 3, "is_polar": true, "nearest_neighbours_Å": {"Hf–O": 1.97, "Sr–O": 2.39}, "neighbours": {"Sr1": "7 O at 2.45 to 2.61 Å [2 more O at 3.38 to 3.42 Å]", "Sr2": "8 O at 2.39 to 2.56 Å [SrO₈ cube]", "Hf1, Hf3, Hf6, Hf8 and Hf13": "7 O at 2.00 to 2.40 Å [more O from 2.97 Å]", "Hf2 and Hf9": "7 O (6 at 1.97 to 2.26 and 1 at 2.50 to 2.55 Å) [more O from 3.24 Å]", "Hf4, Hf11 and Hf12": "7 O at 2.06 to 2.41 Å", "Hf5": "7 O (6 at 2.00 to 2.17 and 1 at 2.84 Å)", "Hf7": "8 O at 2.06 to 2.33 Å", "Hf10": "6 O at 1.98 to 2.18 Å", "Hf14": "7 O (5 at 2.03 to 2.15 and 2 at 2.47 to 2.54 Å)", "O1 and O19": "3 Hf at 2.06 to 2.33 Å and 1 Sr at 2.49 to 2.51 Å", "O2": "4 Hf (3 at 2.04 to 2.21 and 1 at 2.84 Å)", "O3 and O23": "3 Hf at 2.02 to 2.18 Å", "O4, O7, O13 and O21": "4 Hf at 2.10 to 2.47 Å", "O5, O20, O22 and O26": "3 Hf at 2.06 to 2.19 Å and 1 Sr at 2.39 to 2.54 Å", "O6 and O8": "3 Hf at 2.09 to 2.26 Å and 1 Sr at 2.47 to 2.57 Å", "O9, O18 and O30": "2 Hf at 1.97 to 2.00 Å (144 to 165° apart) and 1 Sr at 2.45 to 2.56 Å", "O10": "3 Hf (1 at 2.06, 1 at 2.10 and 1 at 2.25 Å)", "O11 and O12": "4 Hf at 2.10 to 2.21 Å", "O14 and O15": "4 Hf at 2.10 to 2.55 Å", "O16": "4 Hf at 2.08 to 2.33 Å", "O17": "4 Hf (3 at 2.10 to 2.20 and 1 at 2.54 Å)", "O24": "3 Hf (1 at 2.01, 1 at 2.06 and 1 at 2.27 Å)", "O25": "3 Hf (1 at 2.06, 1 at 2.12 and 1 at 2.41 Å, the nearest two 135° apart) and 1 Sr at 2.46 Å", "O27 and O29": "3 Hf at 2.01 to 2.14 Å and 1 Sr at 2.47 to 2.59 Å", "O28": "3 Hf (1 at 2.15, 1 at 2.20 and 1 at 2.25 Å) and 1 Sr at 2.61 Å"}, "shortest_distances_of_other_pairs_Å": {"Hf–Hf": 3.31, "Sr–Hf": 3.39}, "lowest_mixture_of_other_formulas": [{"formula": "HfO2", "space_group": "P2_1/c", "share_of_atoms": 0.783, "formation_energy_eV_per_atom": -3.802, "structure_is_from": "the Materials Project"}, {"formula": "SrHfO3", "space_group": "Pnma", "share_of_atoms": 0.217, "formation_energy_eV_per_atom": -3.652, "structure_is_from": "the Materials Project"}], "energy_above_that_mixture_meV_per_atom": 79}, "structure": {"cell": {"a": 7.167, "b": 7.447, "c": 10.367, "alpha": 86.03, "beta": 89.55, "gamma": 89.54}, "sites": [["Sr", "1a", -0.0035, 0.0018, 0.0005], ["Sr", "1a", 0.0024, 0.4972, 0.4679], ["Hf", "1a", 0.0019, 0.0078, 0.518], ["Hf", "1a", 0.241, 0.7172, 0.7287], ["Hf", "1a", 0.2405, 0.2524, 0.737], ["Hf", "1a", 0.2528, 0.2745, 0.2305], ["Hf", "1a", 0.2757, 0.7724, 0.274], ["Hf", "1a", 0.4953, 0.5311, 0.9978], ["Hf", "1a", 0.4997, 0.996, 0.5149], ["Hf", "1a", 0.5021, 0.5091, 0.4995], ["Hf", "1a", 0.4999, 0.9937, 0.0109], ["Hf", "1a", 0.7317, 0.7188, 0.2373], ["Hf", "1a", 0.7471, 0.7147, 0.7347], ["Hf", "1a", 0.7452, 0.2099, 0.2613], ["Hf", "1a", 0.7558, 0.2478, 0.7365], ["Hf", "1a", 0.9976, 0.4767, 0.9803], ["O", "1a", 0.0377, 0.2087, 0.3583], ["O", "1a", 0.2219, 0.5033, 0.0971], ["O", "1a", 0.2384, 0.9037, 0.4369], ["O", "1a", 0.2582, 0.994, 0.6657], ["O", "1a", 0.2578, 0.4975, 0.6154], ["O", "1a", 0.269, 0.0138, 0.1589], ["O", "1a", 0.2937, 0.4884, 0.8562], ["O", "1a", 0.3025, 0.5002, 0.3492], ["O", "1a", 0.3049, 0.1148, 0.9039], ["O", "1a", 0.4637, 0.1778, 0.3578], ["O", "1a", 0.4735, 0.7347, 0.1278], ["O", "1a", 0.4972, 0.7335, 0.621], ["O", "1a", 0.5021, 0.248, 0.6177], ["O", "1a", 0.5009, 0.7824, 0.8769], ["O", "1a", 0.526, 0.2922, 0.1151], ["O", "1a", 0.5351, 0.7601, 0.3806], ["O", "1a", 0.6934, 0.4733, 0.8561], ["O", "1a", 0.7004, 0.0959, 0.8988], ["O", "1a", 0.7093, 0.4596, 0.3447], ["O", "1a", 0.7208, 0.9797, 0.1567], ["O", "1a", 0.7373, 0.9847, 0.6608], ["O", "1a", 0.7428, 0.5002, 0.616], ["O", "1a", 0.7609, 0.0169, 0.417], ["O", "1a", 0.7812, 0.5993, 0.0723], ["O", "1a", 0.9575, 0.2725, 0.122], ["O", "1a", 0.9941, 0.7526, 0.6166], ["O", "1a", 0.9979, 0.2269, 0.6204], ["O", "1a", 0.9999, 0.7235, 0.8607], ["O", "1a", 0.9981, 0.2902, 0.8463], ["O", "1a", 0.9986, 0.7386, 0.2796]], "relaxed_in": "r²SCAN", "before_relaxation": {"source": "a calculated one from the Open Quantum Materials Database", "space_group": "P1", "cell": {"a": 7.15, "b": 7.421, "c": 10.338, "alpha": 86.05, "beta": 89.38, "gamma": 89.53}, "sites": [["Sr", "1a", 0, 0, 0], ["Sr", "1a", 0.0009, 0.4982, 0.4672], ["Hf", "1a", 0.001, 0.0077, 0.5186], ["Hf", "1a", 0.2365, 0.7175, 0.7267], ["Hf", "1a", 0.2413, 0.2529, 0.7369], ["Hf", "1a", 0.2517, 0.275, 0.2297], ["Hf", "1a", 0.2757, 0.7714, 0.2739], ["Hf", "1a", 0.4966, 0.5324, 0.9979], ["Hf", "1a", 0.4984, 0.9962, 0.5145], ["Hf", "1a", 0.5013, 0.5082, 0.4992], ["Hf", "1a", 0.5019, 0.9974, 0.0139], ["Hf", "1a", 0.7317, 0.7187, 0.2376], ["Hf", "1a", 0.7435, 0.7154, 0.7367], ["Hf", "1a", 0.7476, 0.209, 0.2624], ["Hf", "1a", 0.7564, 0.2491, 0.7356], ["Hf", "1a", 0.9996, 0.4769, 0.9802], ["O", "1a", 0.0353, 0.2077, 0.3583], ["O", "1a", 0.2234, 0.5068, 0.0976], ["O", "1a", 0.2378, 0.9031, 0.4375], ["O", "1a", 0.2546, 0.9937, 0.6666], ["O", "1a", 0.2566, 0.4971, 0.6143], ["O", "1a", 0.2686, 0.0135, 0.1593], ["O", "1a", 0.2938, 0.4909, 0.856], ["O", "1a", 0.3015, 0.4988, 0.3487], ["O", "1a", 0.3081, 0.1156, 0.9035], ["O", "1a", 0.4642, 0.1781, 0.3576], ["O", "1a", 0.4751, 0.737, 0.1276], ["O", "1a", 0.4955, 0.7341, 0.6215], ["O", "1a", 0.501, 0.2469, 0.6179], ["O", "1a", 0.5108, 0.7834, 0.8777], ["O", "1a", 0.5257, 0.2885, 0.1126], ["O", "1a", 0.534, 0.7591, 0.3809], ["O", "1a", 0.694, 0.471, 0.8566], ["O", "1a", 0.7041, 0.0949, 0.8986], ["O", "1a", 0.709, 0.4594, 0.3443], ["O", "1a", 0.7247, 0.9802, 0.1565], ["O", "1a", 0.7377, 0.9859, 0.6609], ["O", "1a", 0.7404, 0.5003, 0.616], ["O", "1a", 0.7602, 0.0134, 0.4168], ["O", "1a", 0.7812, 0.596, 0.0734], ["O", "1a", 0.962, 0.2721, 0.1224], ["O", "1a", 0.9918, 0.7513, 0.6164], ["O", "1a", 0.998, 0.2292, 0.6198], ["O", "1a", 0.9984, 0.7246, 0.8612], ["O", "1a", 0.999, 0.2894, 0.8465], ["O", "1a", 0.9985, 0.7392, 0.2793]]}}, "notes_on_the_results": {"notes": ["Through its 7 O, Sr1 shares edges with 7 Hf, and corners with 5 Hf. Through its 8 O, Sr2 shares edges with 11 Hf, and a corner with 1 Hf. Through its 6 to 8 O, each Hf shares edges with 0 to 2 Sr and 4 to 9 Hf, and corners with 0 to 1 Sr and 2 to 5 Hf.", "No moments survive from a start with parallel spins.", "The band gap is direct, at the zone-boundary point k = (0.5, 0.5, 0). Here k is in the reciprocal axes of the conventional cell."]}, "run_times": {"relaxation_and_ground_state": ["The learned potential PET-MAD, first guess at the structure, which DFT may not use (46 atoms): 17 s on 4 vCPUs (AMD EPYC).", "r²SCAN single point, 3 runs (46 atoms): from 17 s (12 k-points) to 2.1 min (72 k-points) on 16 vCPUs (Intel Xeon), summing to 3.2 min.", "r²SCAN relaxation (46 atoms, 18 k-points, 6 steps): 19 s on 16 vCPUs (AMD EPYC).", "r²SCAN single point with band energies, 3 runs (46 atoms, 18 k-points): from 18 s (bands at 15 k-points) to 2.2 min (bands at 73 k-points) on 16 vCPUs, summing to 2.9 min.", "r²SCAN+SOC single point with band energies (46 atoms, 12 k-points, bands at 13 k-points): 2.5 min on 16 vCPUs (Intel Xeon).", "Together these used 2.4 vCPU-hours."]}}